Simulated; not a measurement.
{"formula": "TbHo3S6", "space_group": "P2_1/m", "property": "point defect", "of": {"defect": "interstitial S"}, "method": {"name": "r²SCAN supercell at one k-point, searched from several starting structures in PBEsol, corrected for its size, and set against HSE06's band edges", "program": "VASP 6.6.1, with our DFT code for the band edges and the permittivity, and pydefect 0.10.1 for the correction"}, "notes": ["Charges from 0 to −2 were calculated, in a supercell of 60 atoms whose images lie 11.0 Å apart. There, at one mean-value k-point, away from Γ, VASP relaxed nine defect structures with PBEsol, and then, with r²SCAN, the best at each charge that the defect held. A relaxation stops, often at its first step in the second functional, once it is predicted to gain under 4 meV more in the first or 8 meV in the second, and that gain is counted. One that runs out of steps may have up to 50 meV left. The size correction (after Kumagai and Oba) uses a static permittivity of 14.6 to 17.7 by axis.", "Only its likeliest places were calculated, so a lower one may have been missed. Only the nearest neighbours are listed, so longer bonds may be left out.", "The remaining notes are on the crystal's structure and ground state.", "Tb and Ho are calculated as trivalent, with their 4f electrons held in the core, so those moments and levels are left out. Their PAW files are pslibrary's, regenerated with an added f projector that was set by agreement with VASP.", "The gap in r²SCAN is typically 20 to 30% too narrow, by our tests."], "values": {"host_band_gap_eV": 1.9, "stable_charges": [0], "further_charges_may_be_stable": true, "transition_levels": [], "formation_energy_with_fermi_level_at_valence_band_top_eV": {"0": 1.28, "-1": 3.61, "-2": 5.41}, "formation_energy_with_fermi_level_in_mid_gap_eV": 1.28, "growth_for_these_energies": {"favours_the_defect": "most", "chemical_potentials_from_elements_at_0_K_eV": {"S": -0.04}, "in_equilibrium_with": ["solid Tb₂S₃ from the Materials Project", "solid TbS₂ from the Materials Project"]}, "opposite_growth": {"chemical_potentials_from_elements_at_0_K_eV": {"S": -2.5}, "in_equilibrium_with": ["solid Ho₂S₃ (structure by analogy)", "solid Tb₂S₃ from the Materials Project", "solid Tb₄HoS₇ from Alexandria"], "adds_to_formation_energy_eV": 2.45}}, "structure": {"cell": {"a": 10.966, "b": 3.925, "c": 11.233, "beta": 108.77}, "sites": [["Tb", "2e", 0.0452, 0.25, 0.1913], ["Ho", "2e", 0.1611, 0.25, 0.5843], ["Ho", "2e", 0.4343, 0.25, 0.3317], ["Ho", "2e", 0.682, 0.25, 0.0032], ["S", "2e", 0.1122, 0.25, 0.9626], ["S", "2e", 0.3973, 0.25, 0.5623], ["S", "2e", 0.4774, 0.25, 0.1127], ["S", "2e", 0.7433, 0.25, 0.7757], ["S", "2e", 0.8077, 0.25, 0.2509], ["S", "2e", 0.9184, 0.25, 0.5975]], "relaxed_in": "r²SCAN", "starting_structure": "a calculated one from the Alexandria database"}, "ground_state": {"method": "r²SCAN", "program": "our DFT code", "energy_above_hull_meV_per_atom": 3, "magnetic_order_without_4f_moments": "none"}, "notes_on_the_results": {"notes": ["Aligned by the mean electrostatic potential, HSE06's valence-band top lies 0.36 eV below r²SCAN's, and its conduction-band bottom 0.10 eV above r²SCAN's, whose gap is 1.44 eV with the supercell's settings. The 4f electrons of Tb and Ho are held in the core, so any band edge, level or trapping that they would bring is left out. Unless it is said below, a deep level stays put while those edges move, so its depth changes by that edge's shift.", "The defect is neutral at every Fermi level, with no level in the gap. No negative state was found to be stable in the gap (though the crossing (0/−2) lies only 0.17 eV inside the conduction band).", "At a charge of 0, it has 1 S at 2.10 Å, and one S atom has moved 1.0 Å away from it.", "At a charge of −2 it or the atoms near it can rearrange, but the best such structure that was found misses being stable by 0.34 eV where it comes nearest: it has 3 Ho at 2.54 to 2.57 Å and 4 S at 2.89 to 2.99 Å.", "These energies put the crystal 3 meV per atom above its competing phases of other formulas, which is within the functional's error, so it is taken as level with them, which narrows the chemical potentials' range or fixes them. From its element at 0 K, whatever else that would form, it costs 0.04 eV less.", "No run was made at a positive charge, since the search stops where PBEsol shows no level of the defect's own for more holes, so such a state isn't ruled out."], "on_the_method": {"known_error": "This sort of defect wasn't checked systematically, but donors' levels deeper than 0.1 eV were 0.4 eV from measured ones on average, and anion vacancies' 0.6 eV; formation energies were 0.5 eV off for Schottky and Frenkel pairs, nearly all in halides, and a like calculation of neutral oxygen vacancies was 0.8 eV off."}}, "run_times": {"this_property": ["Our DFT code, r²SCAN single point (20 atoms, 24 k-points): 16 s on 4 vCPUs (Intel Xeon).", "Our DFT code, HSE06 single point (20 atoms, 48 k-points): 2.0 min on 32 vCPUs (Intel Xeon).", "Our DFT code, r²SCAN single point with band energies (20 atoms, 48 k-points, bands at 4 k-points): 31 s on 4 vCPUs (Intel Xeon).", "Our DFT code, r²SCAN DFPT Γ-point phonons, permittivity and Born charges with their ground state (20 atoms, 48 k-points, 336-point k-mesh for the field's response in a reduced basis): 26 min on 16 vCPUs (Intel Xeon).", "pydefect, finite-size charge corrections, 6 runs: 2 s each on 4 vCPUs, summing to 12 s.", "Its runs, timed or not, include those on the perfect crystal, and any on an element, but not those behind its hull of competing phases."]}}